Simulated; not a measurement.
{"formula": "Nb2O5", "space_group": "C2/c", "property": "spin–orbit splittings at the band edges", "method": {"name": "r²SCAN with spin–orbit coupling", "program": "dft", "known_error": "In our tests on 11 semiconductors with no atom heavier than tellurium, r²SCAN's split-off energies were typically 5% under the measured ones (in Carrier and Wei, arXiv:cond-mat/0403409), while its gaps are usually too narrow, and its spin splittings have had only one test against measurement (Sakano et al., arXiv:1205.3005)."}, "notes": ["The bands, and so the gap, were made self-consistent with spin–orbit coupling, with no atom moved.", "The crystal has an inversion, which with time reversal keeps every level twofold, so no band's spins are split.", "Coordinates of k are in the reciprocal axes of the conventional cell.", "The remaining notes are on the crystal's structure and ground state.", "In a wide-gap oxide of Ti, V, Nb, Ta, Mo or W, the gap in r²SCAN is typically 0 to 15% below the measured edge of absorption, by our tests."], "structure": {"cell": {"a": 12.795, "b": 4.893, "c": 5.578, "beta": 104.56}, "sites": [["Nb", "8f", 0.1403, 0.2423, 0.251], ["O", "4e", 0, 0.1057, 0.25], ["O", "8f", 0.1099, 0.4453, 0.9733], ["O", "8f", 0.2055, 0.07, 0.628]], "relaxed_in": "r²SCAN", "starting_structure": "a measured one from the Crystallography Open Database"}, "values": {"r²SCAN_gap_without_the_coupling_eV": 3.05, "r²SCAN_gap_with_the_coupling_eV": 3.05, "valence_top_at": "near k = (0.21, 0, −0.05)", "conduction_bottom_at": "near k = (0.76, 0, −0.36)", "valence_spin_splitting_meV": 0, "valence_spin_splitting_coefficient_α_eV_Å": 0, "conduction_spin_splitting_meV": 0, "conduction_spin_splitting_coefficient_α_eV_Å": 0}, "measured": ["Measured on Nb2O5 (phase not stated): band gap 3.4 eV (n-type).", "Measured on Nb2O5 (phase not stated): band gap 3.4 eV (approximate).", "Measured on Nb2O5 (phase not stated): band gap 3.49 eV (approximate)."], "ground_state": {"method": "r²SCAN", "program": "dft", "energy_above_hull_meV_per_atom": 0, "magnetic_order": "none"}, "notes_on_the_results": {"notes": ["Without the coupling, neither edge is a threefold level that lies clear of the other bands, so no split-off energy is given."]}, "run_times": {"this_property": ["r²SCAN+SOC single point with band energies (14 atoms, 60 k-points, with a search for the band edges): 3.9 min on 16 vCPUs (AMD EPYC)."]}}